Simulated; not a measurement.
{"formula": "Pd3In7", "space_group": "Im-3m", "property": "Bader charges", "method": {"name": "r²SCAN, with Bader's analysis of the density", "program": "our DFT code", "known_error": "In our tests on over 100 crystals, our DFT code's and VASP's mean charges of an element differed by 0.01 e in the median, and by about 0.3 e at most, in perchlorates, where our DFT code's match a calculation with all the electrons."}, "notes": ["Sites are numbered by element in the order of the structure's list, and are given only where an element's atoms differ by 0.05 e or more.", "A Bader charge is not an oxidation state: in a salt it's usually smaller, and in an alloy it also counts how the atoms share the space.", "Our own script averages the atoms' charges, and gives any maximum of the density on a bond between two like atoms of a non-metal or metalloid to those atoms.", "Electrons between the atoms, as in an electride, count as an atom's unless the density has a maximum there."], "structure": {"cell": {"a": 9.503}, "sites": [["Pd", "12e", 0.3483, 0, 0], ["In", "12d", 0.25, 0, 0.5], ["In", "16f", 0.1618, 0.1618, 0.1618]], "relaxed_in": "r²SCAN", "starting_structure": "a calculated one from the Materials Project"}, "values": {"mean_charges_e": {"Pd": -0.85, "In": 0.37}, "charges_of_unlike_sites_e": {"In1": 0.5, "In2": 0.27}, "mean_basin_volumes_Å3": {"Pd": 20.6, "In": 21.8}}, "ground_state": {"method": "r²SCAN", "program": "our DFT code", "energy_above_hull_meV_per_atom": 0, "magnetic_order": "none"}, "run_times": {"this_property": ["Our DFT code, r²SCAN single point with Bader charges (20 atoms, 6×6×6 k-mesh): 69 s on 4 vCPUs (Intel Xeon)."]}}